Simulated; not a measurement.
{"material": "Cu(001) on NiGe(210) (MnP structure)", "family": "metal films on silicides and a germanide", "design": {"metal": "Cu(001)", "substrate": "NiGe(210)"}, "interface": "Cu(001) on NiGe(210) (MnP structure)", "metal_structure": "fcc", "model": "A clean film on a clean face, at 0 K. It is strained to a common cell with at least six of its atoms to a layer, and never to a smaller one or a multiple of that, even where the two lattices match, so it usually meets the face at many different sites. The work of adhesion is the work to part them, or twice the metal's surface energy if that is less. The contact angle follows from it by the Young–Dupré equation.", "method": "r²SCAN+rVV10 with PAW at 450 eV, in the DFT code. The learned potential PET-MAD searched for the face's reconstruction and the film's placing, and DFT relaxed the lowest that it found, with the ceramic's lower half held and the film's outer layers rigid. There is no dipole correction. Each material's crystal and surface energy, and an insulator's band edges, were calculated once beforehand, and aren't among this design's timed runs.", "check_against_measurements": {"summary": "No measurement of wetting was found for these crystals, so the values are unchecked. On insulating oxides and halides, the same method's changes were 0.73 J/m² off, against 0.84 for predicting none.", "properties": {}}, "known_limit": "The work to part is the strained film's, while the metal's surface energy is the unstrained one. The contact angle, the cap on the work of adhesion and any interface energy therefore mix the two, and may be biased where the strain changes the film's area by over 5%, as it does in this cell. The size of that bias wasn't calculated.", "work_of_adhesion_J_per_m2": 2.62, "work_to_part_J_per_m2": 2.62, "work_to_part_before_sides_relax_J_per_m2": 2.97, "work_to_part_by_PET_MAD_J_per_m2": 2.12, "given_back_as_sides_relax_J_per_m2": {"film": 0.2, "ceramic": 0.16}, "contact_angle_degrees": 73, "metal_surface_energy_J_per_m2": 2.02, "ceramic_surface_energy_mean_of_both_faces_J_per_m2": 1.72, "first_layer_above_highest_ceramic_atom_angstrom": 1.53, "first_layer_to_nearest_ceramic_atom": {"Cu–Ge": {"least_angstrom": 2.29, "mean_angstrom": 2.46, "film_atoms": 15, "film_atoms_near_the_least": 13, "near_means_within_angstrom": 0.35}, "Cu–Ni": {"least_angstrom": 2.31, "mean_angstrom": 2.61, "film_atoms": 15, "film_atoms_near_the_least": 9, "near_means_within_angstrom": 0.35}}, "in_the_top_angstrom_of_a_cell_of_the_bare_face": "2 Ge and 2 Ni", "area_angstrom2": 100.3, "film_principal_strains": [0.0271, 0.0269], "angle_as_laid_between_film_shortest_in_plane_bond_and_face_shortest_repeat_degrees": 26.6, "k_mesh": [5, 2, 1], "crystals": ["NiGe is indexed in Pnma, with a = 5.301 Å, b = 3.433 Å, c = 5.782 Å, as DFT relaxed it. It started from the Crystallography Open Database's entry 9008935, which PET-MAD relaxed first."], "structure_relaxed_by_PET_MAD": {"cell_angstrom": [[0.0, 5.782, 0.0], [-17.349, 0.0, 0.0], [0.0, 0.0, 25.545]], "elements": ["Ge", "Ge", "Ge", "Ge", "Ni", "Ni", "Ni", "Ni", "Ni", "Ni", "Ni", "Ni", "Ge", "Ge", "Ge", "Ge", "Ge", "Ge", "Ge", "Ge", "Ni", "Ni", "Ni", "Ni", "Ni", "Ni", "Ni", "Ni", "Ge", "Ge", "Ge", "Ge", "Ge", "Ge", "Ge", "Ge", "Ni", "Ni", "Ni", "Ni", "Ni", "Ni", "Ni", "Ni", "Ge", "Ge", "Ge", "Ge", "Ge", "Ge", "Ge", "Ge", "Ni", "Ni", "Ni", "Ni", "Ni", "Ni", "Ni", "Ni", "Ge", "Ge", "Ge", "Ge", "Cu", "Cu", "Cu", "Cu", "Cu", "Cu", "Cu", "Cu", "Cu", "Cu", "Cu", "Cu", "Cu", "Cu", "Cu", "Cu", "Cu", "Cu", "Cu", "Cu", "Cu", "Cu", "Cu", "Cu", "Cu", "Cu", "Cu", "Cu", "Cu", "Cu", "Cu", "Cu", "Cu", "Cu", "Cu", "Cu", "Cu", "Cu", "Cu", "Cu", "Cu", "Cu", "Cu", "Cu", "Cu", "Cu", "Cu", "Cu", "Cu", "Cu", "Cu", "Cu", "Cu", "Cu", "Cu", "Cu", "Cu", "Cu", "Cu", "Cu"], "positions_angstrom": [[-2.735, 2.131, 5.501], [-11.41, 2.131, 5.501], [-7.071, 0.762, 5.5], [-15.746, 0.762, 5.5], [-4.778, 1.052, 5.89], [-13.452, 1.052, 5.89], [-0.441, 1.838, 5.889], [-9.115, 1.838, 5.889], [-6.066, 4.835, 6.836], [-14.74, 4.835, 6.836], [-1.729, 3.838, 6.836], [-10.403, 3.838, 6.836], [-8.047, 3.65, 6.747], [-16.721, 3.65, 6.747], [-3.71, 5.022, 6.747], [-12.384, 5.022, 6.747], [-5.585, 2.498, 7.448], [-14.259, 2.498, 7.448], [-1.247, 0.392, 7.448], [-9.921, 0.392, 7.448], [-7.528, 1.122, 7.849], [-16.203, 1.122, 7.849], [-3.192, 1.768, 7.849], [-11.866, 1.768, 7.849], [-0.14, 4.674, 8.862], [-8.815, 4.674, 8.862], [-4.478, 3.999, 8.862], [-13.152, 3.999, 8.862], [-2.131, 3.388, 9.092], [-10.806, 3.388, 9.092], [-6.468, 5.285, 9.092], [-15.143, 5.285, 9.092], [-8.204, 2.451, 9.609], [-16.872, 2.442, 9.622], [-3.887, 0.457, 9.59], [-12.544, 0.44, 9.62], [-1.501, 1.122, 9.806], [-10.162, 1.096, 9.767], [-5.857, 1.81, 9.812], [-14.541, 1.741, 9.805], [-2.845, 4.667, 10.927], [-11.534, 4.597, 10.924], [-7.151, 4.05, 10.914], [-15.813, 4.022, 10.938], [-4.843, 3.4, 11.25], [-13.468, 3.226, 11.196], [-0.461, 5.343, 11.199], [-9.154, 5.359, 11.222], [-2.279, 2.333, 11.792], [-10.961, 2.102, 11.822], [-6.625, 0.696, 11.9], [-15.29, 0.536, 11.983], [-4.317, 1.169, 11.83], [-12.981, 0.981, 11.946], [-8.58, 1.873, 11.922], [-17.279, 1.796, 11.909], [-5.456, 4.86, 12.996], [-14.055, 4.574, 12.946], [-1.281, 4.032, 12.921], [-9.913, 3.803, 12.837], [-7.597, 3.757, 13.176], [-16.141, 3.348, 13.165], [-3.049, 5.621, 13.125], [-11.646, 5.287, 13.172], [-10.813, 7.123, 14.609], [-9.551, 4.856, 14.88], [-8.522, 8.003, 14.703], [-13.207, 5.99, 14.794], [-11.942, 9.323, 14.765], [-16.475, 7.014, 14.591], [-15.418, 4.771, 14.949], [-14.205, 8.276, 14.632], [-18.68, 5.744, 14.791], [-17.666, 9.247, 14.996], [-22.224, 6.843, 14.581], [-21.154, 4.376, 14.904], [-19.864, 7.998, 14.522], [-24.554, 5.825, 14.675], [-23.374, 9.117, 14.878], [-10.176, 8.729, 16.48], [-8.992, 6.446, 16.545], [-7.839, 4.061, 16.502], [-12.486, 7.604, 16.497], [-11.339, 5.312, 16.506], [-15.907, 8.685, 16.563], [-14.807, 6.483, 16.532], [-13.617, 4.114, 16.521], [-18.263, 7.49, 16.519], [-17.098, 5.279, 16.586], [-21.692, 8.529, 16.524], [-20.535, 6.344, 16.462], [-19.421, 4.017, 16.555], [-24.039, 7.473, 16.494], [-22.866, 5.222, 16.496], [-10.734, 6.966, 18.264], [-9.577, 4.653, 18.264], [-8.42, 8.123, 18.264], [-13.047, 5.81, 18.264], [-11.89, 9.279, 18.264], [-16.516, 6.966, 18.264], [-15.36, 4.653, 18.264], [-14.203, 8.123, 18.264], [-18.83, 5.81, 18.264], [-17.673, 9.279, 18.264], [-22.299, 6.966, 18.264], [-21.143, 4.653, 18.264], [-19.986, 8.123, 18.264], [-24.613, 5.81, 18.264], [-23.456, 9.279, 18.264], [-10.155, 8.701, 20.045], [-8.998, 6.388, 20.045], [-7.842, 4.075, 20.045], [-12.468, 7.544, 20.045], [-11.312, 5.232, 20.045], [-15.938, 8.701, 20.045], [-14.782, 6.388, 20.045], [-13.625, 4.075, 20.045], [-18.251, 7.544, 20.045], [-17.095, 5.232, 20.045], [-21.721, 8.701, 20.045], [-20.564, 6.388, 20.045], [-19.408, 4.075, 20.045], [-24.034, 7.544, 20.045], [-22.878, 5.232, 20.045]]}, "structure_relaxed_by_DFT": {"cell_angstrom": [[0.0, 5.782, 0.0], [-17.349, 0.0, 0.0], [0.0, 0.0, 25.545]], "elements": ["Ge", "Ge", "Ge", "Ge", "Ni", "Ni", "Ni", "Ni", "Ni", "Ni", "Ni", "Ni", "Ge", "Ge", "Ge", "Ge", "Ge", "Ge", "Ge", "Ge", "Ni", "Ni", "Ni", "Ni", "Ni", "Ni", "Ni", "Ni", "Ge", "Ge", "Ge", "Ge", "Ge", "Ge", "Ge", "Ge", "Ni", "Ni", "Ni", "Ni", "Ni", "Ni", "Ni", "Ni", "Ge", "Ge", "Ge", "Ge", "Ge", "Ge", "Ge", "Ge", "Ni", "Ni", "Ni", "Ni", "Ni", "Ni", "Ni", "Ni", "Ge", "Ge", "Ge", "Ge", "Cu", "Cu", "Cu", "Cu", "Cu", "Cu", "Cu", "Cu", "Cu", "Cu", "Cu", "Cu", "Cu", "Cu", "Cu", "Cu", "Cu", "Cu", "Cu", "Cu", "Cu", "Cu", "Cu", "Cu", "Cu", "Cu", "Cu", "Cu", "Cu", "Cu", "Cu", "Cu", "Cu", "Cu", "Cu", "Cu", "Cu", "Cu", "Cu", "Cu", "Cu", "Cu", "Cu", "Cu", "Cu", "Cu", "Cu", "Cu", "Cu", "Cu", "Cu", "Cu", "Cu", "Cu", "Cu", "Cu", "Cu", "Cu", "Cu", "Cu"], "positions_angstrom": [[-2.735, 2.131, 5.501], [-11.41, 2.131, 5.501], [-7.071, 0.762, 5.5], [-15.746, 0.762, 5.5], [-4.778, 1.052, 5.89], [-13.452, 1.052, 5.89], [-0.441, 1.838, 5.889], [-9.115, 1.838, 5.889], [-6.066, 4.835, 6.836], [-14.74, 4.835, 6.836], [-1.729, 3.838, 6.836], [-10.403, 3.838, 6.836], [-8.047, 3.65, 6.747], [-16.721, 3.65, 6.747], [-3.71, 5.022, 6.747], [-12.384, 5.022, 6.747], [-5.585, 2.498, 7.448], [-14.259, 2.498, 7.448], [-1.247, 0.392, 7.448], [-9.921, 0.392, 7.448], [-7.528, 1.122, 7.849], [-16.203, 1.122, 7.849], [-3.192, 1.768, 7.849], [-11.866, 1.768, 7.849], [-0.14, 4.674, 8.862], [-8.815, 4.674, 8.862], [-4.478, 3.999, 8.862], [-13.152, 3.999, 8.862], [-2.131, 3.388, 9.092], [-10.806, 3.388, 9.092], [-6.468, 5.285, 9.092], [-15.143, 5.285, 9.092], [-8.226, 2.448, 9.596], [-16.9, 2.441, 9.602], [-3.917, 0.455, 9.564], [-12.572, 0.434, 9.598], [-1.519, 1.111, 9.807], [-10.176, 1.08, 9.767], [-5.876, 1.815, 9.812], [-14.568, 1.751, 9.806], [-2.866, 4.676, 10.906], [-11.568, 4.588, 10.912], [-7.152, 4.029, 10.897], [-15.823, 4.009, 10.917], [-4.841, 3.384, 11.246], [-13.472, 3.203, 11.193], [-0.464, 5.345, 11.187], [-9.15, 5.352, 11.205], [-2.318, 2.351, 11.77], [-11.006, 2.112, 11.792], [-6.658, 0.716, 11.925], [-15.331, 0.525, 11.974], [-4.344, 1.152, 11.801], [-13.015, 0.957, 11.917], [-8.621, 1.871, 11.906], [-17.314, 1.807, 11.891], [-5.456, 4.854, 12.95], [-14.06, 4.574, 12.909], [-1.288, 4.037, 12.886], [-9.934, 3.795, 12.794], [-7.629, 3.799, 13.155], [-16.142, 3.342, 13.136], [-3.038, 5.646, 13.099], [-11.636, 5.301, 13.155], [-10.807, 7.133, 14.534], [-9.545, 4.851, 14.813], [-8.513, 8.004, 14.647], [-13.222, 5.978, 14.741], [-11.947, 9.316, 14.708], [-16.454, 6.997, 14.512], [-15.426, 4.758, 14.896], [-14.198, 8.27, 14.563], [-18.671, 5.742, 14.732], [-17.672, 9.236, 14.936], [-22.231, 6.837, 14.524], [-21.16, 4.386, 14.847], [-19.871, 8.003, 14.484], [-24.558, 5.844, 14.606], [-23.366, 9.113, 14.806], [-10.176, 8.724, 16.408], [-8.995, 6.44, 16.47], [-7.836, 4.064, 16.427], [-12.485, 7.594, 16.424], [-11.336, 5.312, 16.423], [-15.912, 8.666, 16.484], [-14.807, 6.473, 16.463], [-13.618, 4.101, 16.45], [-18.257, 7.488, 16.452], [-17.098, 5.277, 16.511], [-21.694, 8.536, 16.453], [-20.533, 6.352, 16.39], [-19.425, 4.009, 16.48], [-24.039, 7.476, 16.418], [-22.868, 5.22, 16.431], [-10.734, 6.961, 18.173], [-9.577, 4.648, 18.173], [-8.421, 8.117, 18.173], [-13.047, 5.804, 18.173], [-11.89, 9.274, 18.173], [-16.517, 6.961, 18.173], [-15.36, 4.648, 18.173], [-14.204, 8.117, 18.173], [-18.83, 5.804, 18.173], [-17.673, 9.274, 18.173], [-22.3, 6.961, 18.173], [-21.143, 4.648, 18.173], [-19.987, 8.117, 18.173], [-24.613, 5.804, 18.173], [-23.456, 9.274, 18.173], [-10.156, 8.696, 19.953], [-8.999, 6.383, 19.953], [-7.842, 4.07, 19.953], [-12.469, 7.539, 19.953], [-11.312, 5.226, 19.953], [-15.938, 8.696, 19.953], [-14.782, 6.383, 19.953], [-13.625, 4.07, 19.953], [-18.252, 7.539, 19.953], [-17.095, 5.226, 19.953], [-21.722, 8.696, 19.953], [-20.565, 6.383, 19.953], [-19.408, 4.07, 19.953], [-24.035, 7.539, 19.953], [-22.878, 5.226, 19.953]]}, "run_times": ["search of a film's placings with PET-MAD (124 atoms): 71 s on 16 vCPUs (Intel Xeon).", "r²SCAN+rVV10 relaxation of a slab, 5 runs (60 to 124 atoms): 72 to 529 s each on 16 vCPUs (AMD EPYC, Intel Xeon)."]}